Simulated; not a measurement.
{"material": "amorphous Si₅₅Ge₂₇Mg₁₈ oxide", "family": "silicate glasses and oxynitrides", "design": {"base": "Si", "second": "Mg", "second_percent": 18, "third": "Ge", "third_percent": 27, "fourth": null, "fourth_percent": 0, "nitrogen": 0}, "nominal_atomic_percent": {"Ge": 9.57, "Mg": 6.38, "O": 64.54, "Si": 19.5}, "method": "One cell of this glass, which learned potentials quenched from the melt and DFT then relaxed. One cell's values scatter about the glass's. Springs kept the hot anions from pairing. So fast a quench leaves more disorder than a real glass has, and the composition may really crystallise or unmix. VASP then calculated the cells in r²SCAN+rVV10 at one k-point, without spin. A cell counts as relaxed if no force is over 0.15 eV/Å. A learned potential proposes how the ions follow a strain or a field, and directions in which it slides are pinned. That can leave one cell's modulus a fifth too high. The moduli are Voigt's averages, an upper bound. Neighbours are counted within 1.32 times the cation's usual distance to its three nearest anions, and their means are over the cations. The mean bond length averages each kind of bond's median. The formation energy is from the elements' crystals and molecules, whose runs had their own cutoff and k-meshes, with no correction. The electrons' responses are plain r²SCAN's. The spectrum is of independent electrons on a finer mesh, with the empty bands raised by HSE06's shift. Tauc's line is fitted where α is 30,000 to 200,000 per cm, and no gap is given where it ends well below the cells' lowest transitions. The index is at 633 nm, from ε∞ in a finite field, with that spectrum's dispersion.", "check_against_measurements": {"summary": "Against measurements on dense films and bulk glasses of oxides and oxynitrides, this method's mean error, and its root-mean-square error in a change, were: density 1% low and 5% (45 cases); Young's modulus 18% low and 21% (29 cases); index 1% high and 3% (34 cases); dielectric constant κ 3% low and 37% (76 cases); Tauc gap 13% low and 23% (31 cases, and 1 with no value). Over amorphous materials of all sorts, they were 1% high and 2% for 50 bond lengths, and 1% high and 13% for 53 coordination numbers. No formation energy or thermal conductivity was compared.", "properties": {"density": {"bar": "met", "least_change_taken_as_resolved": "12%"}, "Young's modulus": {"bar": "missed, with an error in a change of 21% (23% among films), against a bar of 11% and 64% for predicting no change", "least_change_taken_as_resolved": "26%"}, "refractive index": {"bar": "missed, with an error in a change of 4.1% among films, against a bar of 3.5% and 19% for predicting no change", "least_change_taken_as_resolved": "7%"}, "dielectric constant κ": {"bar": "missed, with an error in a change of 37% (45% among films), against a bar of 15% and 90% for predicting no change", "least_change_taken_as_resolved": "57%"}, "Tauc gap": {"bar": "missed, with an error in a change of 23%, against a bar of 9% and 39% for predicting no change", "least_change_taken_as_resolved": "26%"}, "mean bond length": {"bar": "missed, with an error in a change of 2.7% among films, against a bar of 2% and 22% for predicting no change", "least_change_taken_as_resolved": "4%"}, "mean coordination number": {"bar": "missed, with an error in a change of 13% (15% among films), against a bar of 10% and 69% for predicting no change", "least_change_taken_as_resolved": "17%"}}}, "atoms_in_the_cell": {"Ge": 10, "Mg": 6, "O": 66, "Si": 20}, "density_g_per_cm3": 2.934, "youngs_modulus_gpa": 67.061, "mean_coordination": 4.222, "mean_bond_length_angstrom": 1.736, "formation_energy_ev_per_atom": -2.583, "static_dielectric_constant": 5.678, "refractive_index": 1.568, "tauc_gap_ev": 5.476, "bulk_modulus_gpa": 44.992, "shear_modulus_gpa": 26.791, "electronic_dielectric_constant": 2.423, "hse06_gap_between_levels_at_gamma_ev": 4.934, "failures": [], "structure_from_the_learned_potential": {"cubic_cell_side_angstrom": 11.255, "positions_angstrom": {"Ge": [[2.177, 8.817, 7.775], [10.502, 10.098, 4.012], [2.813, 5.873, 8.784], [3.355, 11.237, 4.08], [11.135, 4.733, 9.953], [5.81, 3.267, 1.104], [1.928, 6.509, 0.655], [9.835, 0.177, 1.619], [10.726, 7.788, 9.067], [6.397, 9.395, 6.117]], "Mg": [[3.688, 3.898, 6.832], [0.019, 4.291, 1.8], [7.047, 10.802, 3.345], [1.474, 10.61, 1.204], [5.837, 1.45, 5.175], [0.354, 4.998, 6.957]], "O": [[2.515, 9.745, 3.898], [4.411, 4.967, 8.593], [4.798, 4.123, 11.2], [2.47, 1.321, 3.445], [7.703, 1.524, 8.179], [10.448, 10.528, 5.697], [1.546, 8.695, 6.15], [9.731, 5.337, 2.814], [7.44, 3.414, 0.415], [6.787, 5.044, 9.745], [6.41, 0.388, 10.154], [2.267, 5.273, 7.177], [0.387, 2.916, 3.055], [5.868, 5.707, 4.653], [9.156, 8.011, 8.335], [3.907, 0.543, 5.66], [7.466, 6.84, 2.849], [4.998, 3.296, 5.313], [10.717, 4.761, 5.329], [6.974, 9.158, 7.714], [2.666, 2.537, 7.693], [4.671, 9.469, 6.418], [5.583, 2.734, 9.1], [9.761, 1.554, 9.923], [7.428, 9.226, 10.26], [10.233, 1.256, 7.422], [0.172, 0.19, 3.19], [11.116, 3.366, 0.016], [7.044, 1.516, 3.613], [1.166, 8.123, 1.003], [6.126, 10.446, 1.178], [1.482, 5.478, 2.216], [0.726, 8.95, 8.745], [0.111, 3.615, 8.411], [0.638, 1.509, 5.375], [2.754, 6.668, 10.381], [5.175, 1.649, 1.137], [9.3, 1.43, 4.949], [0.042, 0.837, 0.671], [9.325, 4.605, 9.877], [1.985, 4.32, 9.716], [9.015, 10.585, 8.717], [3.434, 6.752, 1.747], [0.257, 5.816, 0.098], [6.77, 10.865, 5.311], [5.736, 3.92, 2.706], [3.256, 7.536, 8.109], [9.026, 10.387, 3.094], [9.268, 1.743, 2.275], [8.261, 5.886, 0.597], [8.47, 6.065, 5.086], [2.845, 10.464, 7.892], [3.549, 4.877, 3.835], [10.859, 9.904, 1.355], [8.532, 11.096, 0.486], [8.468, 3.652, 4.12], [0.013, 6.172, 8.664], [10.214, 8.217, 10.66], [1.222, 1.699, 9.771], [5.272, 0.531, 7.757], [2.316, 7.11, 4.192], [4.874, 11.197, 3.182], [3.344, 10.911, 1.052], [6.808, 8.159, 4.974], [0.157, 8.626, 3.931], [9.745, 7.685, 1.865]], "Si": [[4.767, 0.136, 1.497], [9.449, 4.916, 4.44], [8.007, 4.708, 10.772], [10.476, 0.908, 5.896], [8.776, 6.424, 2.002], [1.664, 8.508, 4.58], [11.153, 1.862, 10.688], [7.158, 10.575, 11.132], [5.377, 4.252, 9.677], [2.765, 6.051, 3.048], [4.131, 10.88, 7.035], [6.234, 1.297, 8.838], [8.535, 2.102, 3.685], [9.17, 0.925, 8.574], [8.164, 9.211, 8.786], [1.624, 2.961, 8.788], [0.887, 1.64, 3.76], [10.811, 8.358, 0.879], [7.13, 6.675, 4.429], [5.076, 4.394, 4.107]]}}, "structure_relaxed_by_dft": {"cubic_cell_side_angstrom": 11.212, "positions_angstrom": {"Ge": [[2.159, 8.803, 7.769], [10.397, 10.019, 4.011], [2.826, 5.862, 8.731], [3.308, 11.197, 4.063], [11.144, 4.718, 9.902], [5.806, 3.246, 1.091], [1.96, 6.513, 0.651], [9.825, 0.186, 1.633], [10.671, 7.758, 9.026], [6.338, 9.377, 6.119]], "Mg": [[3.693, 3.901, 6.769], [0.03, 4.294, 1.789], [6.98, 10.745, 3.327], [1.49, 10.423, 0.95], [5.814, 1.446, 5.175], [0.362, 4.986, 6.915]], "O": [[2.486, 9.694, 3.952], [4.416, 4.957, 8.539], [4.792, 4.136, 11.164], [2.417, 1.3, 3.39], [7.682, 1.514, 8.169], [10.34, 10.457, 5.698], [1.447, 8.645, 6.179], [9.674, 5.284, 2.788], [7.436, 3.383, 0.39], [6.789, 5.025, 9.677], [6.375, 0.354, 10.122], [2.272, 5.257, 7.125], [0.353, 2.915, 3.043], [5.862, 5.687, 4.658], [9.11, 7.985, 8.267], [3.871, 0.576, 5.631], [7.43, 6.832, 2.84], [5.0, 3.276, 5.288], [10.691, 4.715, 5.29], [6.91, 9.175, 7.726], [2.714, 2.515, 7.645], [4.606, 9.459, 6.405], [5.563, 2.718, 9.098], [9.753, 1.575, 9.9], [7.407, 9.156, 10.259], [10.204, 1.237, 7.406], [0.062, 0.192, 3.186], [11.133, 3.363, 0.019], [6.982, 1.506, 3.588], [1.185, 8.145, 0.925], [6.128, 10.407, 1.204], [1.486, 5.485, 2.218], [0.741, 8.928, 8.802], [0.139, 3.593, 8.352], [0.623, 1.454, 5.344], [2.802, 6.641, 10.342], [5.135, 1.643, 1.13], [9.228, 1.424, 4.945], [0.093, 0.819, 0.669], [9.335, 4.602, 9.842], [1.997, 4.313, 9.657], [8.993, 10.539, 8.737], [3.437, 6.784, 1.775], [0.289, 5.819, 0.095], [6.718, 10.838, 5.295], [5.753, 3.928, 2.684], [3.266, 7.53, 8.066], [8.939, 10.304, 3.068], [9.217, 1.75, 2.268], [8.213, 5.872, 0.583], [8.472, 6.075, 5.061], [2.797, 10.464, 7.885], [3.555, 4.859, 3.816], [10.808, 9.856, 1.325], [8.528, 11.079, 0.467], [8.392, 3.645, 4.133], [0.046, 6.158, 8.612], [10.123, 8.146, 10.619], [1.261, 1.689, 9.722], [5.248, 0.553, 7.72], [2.303, 7.073, 4.232], [4.818, 11.131, 3.157], [3.339, 10.825, 0.974], [6.769, 8.141, 4.982], [0.13, 8.564, 3.922], [9.737, 7.627, 1.88]], "Si": [[4.74, 0.116, 1.475], [9.408, 4.886, 4.42], [8.001, 4.687, 10.712], [10.408, 0.882, 5.877], [8.731, 6.392, 1.991], [1.623, 8.463, 4.607], [11.156, 1.854, 10.656], [7.153, 10.524, 11.11], [5.369, 4.247, 9.637], [2.765, 6.049, 3.061], [4.078, 10.885, 7.015], [6.21, 1.285, 8.82], [8.472, 2.098, 3.672], [9.151, 0.921, 8.57], [8.123, 9.173, 8.777], [1.652, 2.94, 8.724], [0.841, 1.618, 3.723], [10.759, 8.312, 0.863], [7.111, 6.67, 4.426], [5.084, 4.379, 4.088]]}}, "run_times": ["melt and quench on the learned potential PET-MAD-S 1.6 (with VASP's single points, to correct its pressure), 6 runs (98 to 102 atoms): 6,902 to 11,132 s each on 4 vCPUs (AMD EPYC).", "r²SCAN+rVV10 relaxation in VASP, 6 runs (98 to 102 atoms): 479 to 1,460 s each on 16 vCPUs (AMD EPYC, Intel Xeon).", "r²SCAN response to a field in VASP, 4 runs (98 to 102 atoms): 906 to 2,189 s each on 16 vCPUs (AMD EPYC, Intel Xeon).", "r²SCAN response to a field in VASP (again, by damped steps, as the Born charges had missed their sum rule), 3 runs (98 to 102 atoms): 2,632 to 3,063 s each on 16 vCPUs (AMD EPYC).", "r²SCAN+rVV10 force constants in VASP, 4 runs (98 to 102 atoms): 836 to 1,601 s each on 16 vCPUs (AMD EPYC, Intel Xeon).", "r²SCAN+rVV10 elastic constants in VASP, 6 runs (98 to 102 atoms): 1,424 to 2,172 s each on 16 vCPUs (AMD EPYC, Intel Xeon).", "HSE06 levels in VASP, 4 runs (98 to 102 atoms): 235 to 286 s each on 16 vCPUs (AMD EPYC, Intel Xeon).", "r²SCAN optical spectrum in VASP, 4 runs (98 to 102 atoms): 385 to 929 s each on 16 vCPUs (AMD EPYC, Intel Xeon)."]}